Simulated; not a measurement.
{"title": "On fluorinated α-Al₂O₃(0001), with 15.3 F per nm², TiCl₄ hands one Cl to one Al atom that has 1 already, and leaves with one of the surface's halogen atoms", "sort": "barrier of a ligand exchange", "process": "A model of a step in thermal atomic layer etching. Materials and reagents are varied systematically, so this pair needn't be a known or workable etch.", "equation": "F* + TiCl₄ → Cl* + TiFCl₃", "notation": "A star marks what is bound to the surface. Each gas is the one written molecule, though some would condense or form dimers, as those of Al and Ga do strongly.", "surface": "fluorinated α-Al₂O₃(0001), with 15.3 F per nm². The reacting atom is one of the top Al atoms, chosen for its bonds to F. Before any exchange it has 3 O and 3 F as neighbours, of which no F is terminal. Only paths that hand the ligand to that atom were searched. It already carries 1 Cl in place of as many of the surface's F, in the lowest form that a search with the potential and DFT's relaxations found.", "series": [{"series": "On fluorides and fluorinated surfaces, TiCl₄ hands one Cl to a metal atom that has 1 already, and leaves with one of the surface's halogen atoms", "what_changes": "the surface", "here": "fluorinated α-Al₂O₃(0001), with 15.3 F per nm²"}, {"series": "On fluorinated α-Al₂O₃(0001), with 15.3 F per nm², a reagent hands one Cl to one Al atom that has 1 already, and leaves with one of the surface's halogen atoms", "what_changes": "the reagent", "here": "TiCl₄"}, {"series": "On fluorinated α-Al₂O₃(0001), with 15.3 F per nm², TiCl₄ hands one Cl after another to one Al atom", "what_changes": "the number that the atom has already", "here": 1}], "method": {"slab": "The slab was cut from the bulk crystal, with 4 Al–O₃–Al layers, of which the lowest is held. Each outer Al and its three O were replaced by three F. Its back has the same ending, which is held too. For this record DFT relaxed all but the 28 held atoms of the slab's 126 (Al₄₂O₄₂ClF₄₁), in a periodic cell of 12.58 by 12.58 Å at 120° (1.37 nm²) that is 25 Å high.", "dft": "Plane-wave PAW DFT, with a cutoff of 570 eV (around which the plane waves fade out), the Γ point alone, Gaussian smearing of 0.02 eV and a dipole correction. Each gas is one molecule in a box, at the same cutoff. Structures were converged on r²SCAN+rVV10's own forces, to 0.03 eV/Å unless a doubt says otherwise, by our optimiser, in which a learned potential only chooses the next point. Each energy is then a single point with a search for lower electronic states, magnetic ones included. The values in HSE06-D3(BJ), rev-vdW-DF2, RPBE and ωB97M-V are such single points on r²SCAN+rVV10's structures, and not those methods' own minima or saddles. RPBE has no dispersion term, so can put a state that dispersion binds, as it does a large adsorbed molecule, far too high.", "search": "Paths were searched with the potential PET-MAD (PET-MAD-S 1.6, learned from r²SCAN without spin), with D3(BJ) added. From 64 choices of reacting atoms it relaxed 250 poses with the bonds half made, tried to climb from 48 of them to saddles, and drove the bonds from 20 other starts, and found 45 paths, repeats included. The choices were of these sorts: Ti goes to a bridging F of the same Al atom; Ti goes to a bridging F that isn't bonded to that Al atom. 6 of the lowest paths were then tried in DFT. The record gives one that runs downhill from the gas if there is one, and otherwise the lowest, preferring those without side reactions. Each saddle has a negative curvature in DFT, and was followed down on both sides. A lower path, or another reaction altogether, may exist. Any barrier between the gas and the path's start wasn't searched for in DFT. Where a path's products lie above its saddle, it was ranked mostly by their energy in the potential. The potential also searched for deeper bound states, from about 30 starts in which the ligand had already passed. In r²SCAN+rVV10, none had a rise to the products over 0.1 eV above the path's largest.", "zero_point_terms": "They are harmonic, from the vibrations of 13 atoms at and around the reacting bonds, with all the others held.", "warnings": "The optimiser's points go through the program's interface for dynamics, which can warn of a trajectory's energy whenever the search jumps to an unrelated structure. A real change of electronic state at a given structure shows against its single point, and is then listed as a doubt."}, "known_errors": ["This sort missed our check against the temperatures at which chlorosilanes begin to exchange Cl for F on fluoride powders, which tests only an order. Over 14 cases, the path's highest point over the free reagent in r²SCAN+rVV10 put 16 of 22 like pairs (73%) in the measured order, where the mark was 75% and chance gives 50%. No other reagent or sort of surface was tested. Si(CH₃)₄, which doesn't react, lay above SiCl₄ on 5 of the 5 fluorides that have both values, where the mark was 5 of 6. No single step's measured barrier was found.", "A search with twice the effort and another seed led DFT to a highest saddle or a product over 0.1 eV lower in 8 of 28 repeated cases (by up to 1.19 eV), and to another sort of outcome in 3. On bare oxides alone, it found a lower one in 4 of 7. A finer k-mesh changed 14 cases' energies by 0.003 eV on average (0.4% of their mean size), and by at most 0.01.", "Molecules and crystals passed our check of the changes between like cases, against measured or tabulated enthalpies, which include the vibrations that these energies lack. r²SCAN+rVV10's mean errors, with their shares of the enthalpies' mean size, were 0.17 eV (5%) for 19 sublimations of halides, 0.10 eV (9%) for 13 gaseous dimers and adducts, 0.31 eV (33%) for 9 gas reactions that each exchange two to four F for Cl (half of it from InF₃ alone) and 0.33 eV (35%) for 4 reactions that form gaseous acetylacetonates. In the first two groups its values mostly lie above the enthalpies. On r²SCAN+rVV10's structures the four shares were 4, 8, 50 and 52% in HSE06-D3(BJ); 11, 10, 39 and 46% in rev-vdW-DF2; 43, 42, 41 and 53% in RPBE; 4, 5, 35 and 24% in ωB97M-V.", "Energies are electronic ones, extrapolated to no smearing, with no zero-point, thermal or entropy terms and no spin–orbit coupling. They hold for this slab and coverage, and the slab's size wasn't varied for this case."], "doubts": ["Its metal atoms are sixfold, under a closed layer of bridging F, so it's probably far less reactive than a rough fluorinated surface.", "Some of these results are doubtful; see the notes after them."], "reacting_bonds": {"site_and_mechanism": "Ti goes to a bridging F of the same Al atom", "bonds_to_form": ["Cl131–Al104", "Ti127–F115"], "bonds_to_break": ["Ti127–Cl131"], "bonds_free_to_break_or_stay": ["F115–Al104"]}, "outcome": "Two saddles were found on the path. The step's largest rise is from the adsorbed complex to the products apart.", "values": [{"quantity": "barrier", "definition": "The energy of saddle 1 less that of the adsorbed complex. It's the path's largest rise from a minimum to a later saddle. The path itself starts 1.52 eV above the latter, and no barrier between those two was calculated.", "eV": {"r²SCAN+rVV10": 2.18, "HSE06-D3(BJ)": 2.25, "rev-vdW-DF2": 1.83, "RPBE": 1.09, "ωB97M-V": 2.14}, "agreement": "The slab's 4 methods with dispersion span 0.42 eV, or 19% of r²SCAN+rVV10's value.", "zero_point_term_to_add_eV": {"r²SCAN+rVV10": -0.03}}, {"quantity": "saddle's energy from the gas", "definition": "The energy of saddle 1 less that of the reactants apart. It's negative where the saddle lies below the gas's level.", "eV": {"r²SCAN+rVV10": 1.81, "HSE06-D3(BJ)": 1.71, "rev-vdW-DF2": 1.52, "RPBE": 1.31, "ωB97M-V": 1.74}, "agreement": "The slab's 4 methods with dispersion agree on the sign, and span 0.29 eV, or 16% of r²SCAN+rVV10's value. RPBE, without dispersion, has the same sign as r²SCAN+rVV10.", "zero_point_term_to_add_eV": {"r²SCAN+rVV10": -0.02}}, {"quantity": "reverse barrier", "definition": "The energy of saddle 1 less that of the path's end. It's the largest such rise on the way back from the path's end.", "eV": {"r²SCAN+rVV10": 0.19, "HSE06-D3(BJ)": 0.21, "rev-vdW-DF2": 0.1, "RPBE": -0.27, "ωB97M-V": 0.2}, "agreement": "The slab's 4 methods with dispersion span 0.11 eV, or 58% of r²SCAN+rVV10's value. RPBE, without dispersion, has the opposite sign to r²SCAN+rVV10.", "zero_point_term_to_add_eV": {"r²SCAN+rVV10": -0.02}}, {"quantity": "largest rise", "definition": "Each method's own largest rise from one state to a later one, between the reactants and the products, among the states that it calculated. In r²SCAN+rVV10 it's from the adsorbed complex to the products apart.", "eV": {"r²SCAN+rVV10": 2.69, "HSE06-D3(BJ)": 2.77, "rev-vdW-DF2": 2.22, "RPBE": 1.58, "ωB97M-V": 2.61}, "agreement": "The slab's 4 methods with dispersion span 0.55 eV, or 20% of r²SCAN+rVV10's value.", "zero_point_term_to_add_eV": {"r²SCAN+rVV10": -0.04}}, {"quantity": "adsorption energy", "definition": "The energy of the adsorbed complex less that of the reactants apart. It's negative where the gas binds, before it reacts. Only places near the reacting sites were searched.", "eV": {"r²SCAN+rVV10": -0.36, "HSE06-D3(BJ)": -0.53, "rev-vdW-DF2": -0.31, "RPBE": 0.22, "ωB97M-V": -0.4}, "agreement": "The slab's 4 methods with dispersion agree on the sign, and span 0.22 eV, or 61% of r²SCAN+rVV10's value. RPBE, without dispersion, has the opposite sign to r²SCAN+rVV10.", "zero_point_term_to_add_eV": {"r²SCAN+rVV10": 0.01}}, {"quantity": "reaction energy", "definition": "The energy of the products apart less that of the reactants apart. It's negative where the step releases energy. The surface after was relaxed from this path's end, and may not be in its lowest form.", "eV": {"r²SCAN+rVV10": 2.33, "HSE06-D3(BJ)": 2.24, "rev-vdW-DF2": 1.91, "RPBE": 1.0, "ωB97M-V": 2.22}, "agreement": "The slab's 4 methods with dispersion agree on the sign, and span 0.42 eV, or 18% of r²SCAN+rVV10's value. RPBE, without dispersion, has the same sign as r²SCAN+rVV10.", "zero_point_term_to_add_eV": {"r²SCAN+rVV10": -0.03}}, {"quantity": "reaction energy before anything leaves", "definition": "The energy of the path's end less that of the reactants apart.", "eV": {"r²SCAN+rVV10": 1.62, "HSE06-D3(BJ)": 1.5, "rev-vdW-DF2": 1.42, "RPBE": 1.58, "ωB97M-V": 1.54}, "agreement": "The slab's 4 methods with dispersion agree on the sign, and span 0.20 eV, or 12% of r²SCAN+rVV10's value. RPBE, without dispersion, has the same sign as r²SCAN+rVV10.", "zero_point_term_to_add_eV": {"r²SCAN+rVV10": 0.0}}, {"quantity": "desorption energy of what leaves", "definition": "The energy of the products apart less that of the path's end. It includes the surface's relaxation afterwards, and no barrier to it was searched for.", "eV": {"r²SCAN+rVV10": 0.71, "HSE06-D3(BJ)": 0.74, "rev-vdW-DF2": 0.49, "RPBE": -0.58, "ωB97M-V": 0.68}, "agreement": "The slab's 4 methods with dispersion agree on the sign, and span 0.25 eV, or 35% of r²SCAN+rVV10's value. RPBE, without dispersion, has the opposite sign to r²SCAN+rVV10.", "zero_point_term_to_add_eV": {"r²SCAN+rVV10": -0.03}}, {"quantity": "reaction energy once the surface has settled", "definition": "The same equation's energy, with the surface after in the lowest form that a separate search found for the ligand on that atom. It was relaxed by DFT, at a cutoff of 570 eV throughout, and no path to it was calculated. This record's doubts don't cover that form. r²SCAN+rVV10 chose that product, and in RPBE the path's own is lower.", "eV": {"r²SCAN+rVV10": 1.13, "rev-vdW-DF2": 1.07, "RPBE": 1.24, "HSE06-D3(BJ)": 0.98, "ωB97M-V": 1.01}, "agreement": "The slab's 4 methods with dispersion agree on the sign, and span 0.15 eV, or 13% of r²SCAN+rVV10's value. RPBE, without dispersion, has the same sign as r²SCAN+rVV10."}], "rate_constants": {"about": "log₁₀ of rates in s⁻¹ over one saddle at one site, by harmonic transition-state theory. Each takes its method's energies, and r²SCAN+rVV10's quantum vibrations of the atoms that the zero-point terms cover, with those under 50 cm⁻¹ raised to that. The spread is that of the methods with dispersion. It isn't the whole error, since tunnelling, other paths, anharmonic motion and the other atoms' entropy are left out. None is given where a barrier is too low for the theory, or from a molecule that the method binds by under 3kT. They haven't been checked against measurements, and aren't rates of growth or etching.", "tables": [{"of": "From the gas over saddle 1. It's for a free site and an ideal gas at 1 Torr, and holds while adsorbed molecules mostly desorb again. None is given where they would mostly fill the site. The products lie above this saddle, so the whole step can be far slower.", "rates": [{"celsius": 150, "log10_per_second": {"r²SCAN+rVV10": -19.7, "HSE06-D3(BJ)": -18.5, "rev-vdW-DF2": -16.2, "RPBE": -13.7, "ωB97M-V": -18.8}, "spread_in_decades": 3.5}, {"celsius": 250, "log10_per_second": {"r²SCAN+rVV10": -15.4, "HSE06-D3(BJ)": -14.4, "rev-vdW-DF2": -12.6, "RPBE": -10.6, "ωB97M-V": -14.7}, "spread_in_decades": 2.8}, {"celsius": 350, "log10_per_second": {"r²SCAN+rVV10": -12.4, "HSE06-D3(BJ)": -11.6, "rev-vdW-DF2": -10.1, "RPBE": -8.4, "ωB97M-V": -11.8}, "spread_in_decades": 2.3}]}, {"of": "From the adsorbed complex over saddle 1. The molecule can desorb instead, so this doesn't rank gases by how readily they react. The products lie above this saddle, so the whole step can be far slower.", "rates": [{"celsius": 150, "log10_per_second": {"r²SCAN+rVV10": -12.3, "HSE06-D3(BJ)": -13.1, "rev-vdW-DF2": -8.2, "RPBE": null, "ωB97M-V": -11.8}, "spread_in_decades": 4.9}, {"celsius": 250, "log10_per_second": {"r²SCAN+rVV10": -7.4, "HSE06-D3(BJ)": -8.0, "rev-vdW-DF2": -4.0, "RPBE": null, "ωB97M-V": -7.0}, "spread_in_decades": 4.0}, {"celsius": 350, "log10_per_second": {"r²SCAN+rVV10": -4.0, "HSE06-D3(BJ)": -4.6, "rev-vdW-DF2": -1.2, "RPBE": null, "ωB97M-V": -3.7}, "spread_in_decades": 3.4}]}, {"of": "Backwards from the path's end over saddle 1. The molecule can desorb instead, so this doesn't rank gases by how readily they react.", "rates": [{"celsius": 150, "log10_per_second": {"r²SCAN+rVV10": 10.6, "HSE06-D3(BJ)": 10.3, "rev-vdW-DF2": 11.7, "RPBE": null, "ωB97M-V": 10.5}, "spread_in_decades": 1.4}, {"celsius": 250, "log10_per_second": {"r²SCAN+rVV10": 11.0, "HSE06-D3(BJ)": 10.8, "rev-vdW-DF2": 11.9, "RPBE": null, "ωB97M-V": 10.9}, "spread_in_decades": 1.1}, {"celsius": 350, "log10_per_second": {"r²SCAN+rVV10": 11.3, "HSE06-D3(BJ)": 11.1, "rev-vdW-DF2": 12.0, "RPBE": null, "ωB97M-V": 11.2}, "spread_in_decades": 0.9}]}]}, "notes": ["Where two minima follow each other on the path, the saddle between them wasn't located. They can differ in conformation or in bonding."], "states": {"about": "All of these are r²SCAN+rVV10's, unless a key names another method. An atom's number is its place in the cell, and a bonded neighbour is any atom within about 1.3 times the sum of the covalent radii, which at a saddle can be a mere contact. Energies count from the surface before the step, with any arriving gas far away. An imaginary wavenumber is from DFT's curvature along a direction that the optimiser's model gave, so its size is a lower limit. A slab's gap and edges are those of the whole thin slab at its k-points, surface states and underside included, so they aren't the material's own. Where a molecule has no bound empty level, its LUMO is a state of its box. The dipole is the whole cell's, and is positive where its positive end is on top.", "in_order": [{"state": "the surface before the step", "is": "a minimum", "lengths_Å": {"F115–Al104": 1.77}, "bonded_neighbours_Å": {"Al104": "F119 1.76, F115 1.77, O79 1.92, O74 1.93, O73 1.93, Cl126 2.19", "F115": "Al104 1.77, Al96 1.83"}, "bader_charges_e": {"Al104": 2.6, "F115": -0.89}, "gap_eV": {"r²SCAN+rVV10": 7.19, "HSE06-D3(BJ)": 8.04}, "band_edges_from_the_vacuum_eV": {"r²SCAN+rVV10": {"highest_filled": -8.81, "lowest_empty": -1.62}, "HSE06-D3(BJ)": {"highest_filled": -9.54, "lowest_empty": -1.5}}, "dipole_e_Å": -0.06}, {"state": "the arriving gas", "is": "a molecule of TiCl₄", "lengths_Å": {"Ti127–Cl131": 2.17}, "bonded_neighbours_Å": {"Ti127": "Cl128 2.17, Cl131 2.17, Cl130 2.17, Cl129 2.17", "Cl131": "Ti127 2.17"}, "bader_charges_e": {"Ti127": 2.03, "Cl131": -0.51}, "homo_lumo_gap_eV": {"r²SCAN+rVV10": 4.07, "HSE06-D3(BJ)": 5.11}}, {"state": "the adsorbed complex", "is": "a minimum off the path, the lowest that was found with the gas whole, which may lie at another site", "energy_eV": -0.36, "lengths_Å": {"Ti127–Cl131": 2.17, "Cl129–F115": 3.2, "Cl131–F108": 3.26}, "bonded_neighbours_Å": {"F108": "Al100 1.76, Al93 1.84", "F115": "Al104 1.77, Al96 1.83", "Ti127": "Cl128 2.17, Cl131 2.17, Cl129 2.17, Cl130 2.17", "Cl129": "Ti127 2.17", "Cl131": "Ti127 2.17"}, "bader_charges_e": {"F108": -0.89, "F115": -0.9, "Ti127": 2.03, "Cl129": -0.5, "Cl131": -0.5, "sum over the atoms from the gas": 0.03}, "gap_eV": {"r²SCAN+rVV10": 4.06, "HSE06-D3(BJ)": 5.1}, "dipole_e_Å": -0.08}, {"state": "the path's start", "is": "a minimum", "energy_eV": 1.16, "lengths_Å": {"Cl131–Al104": 3.06, "Ti127–F115": 4.01, "Ti127–Cl131": 2.22, "F115–Al104": 1.71}, "other_bonds_since_the_reactants": "Al95–F115 and Al104–F110 formed, and O73–Al104, O74–Al104, O79–Al104, Al95–F110, Al95–Cl126 and Al96–F115 parted"}, {"state": "saddle 1", "is": "a saddle", "energy_eV": 1.81, "lengths_Å": {"Cl131–Al104": 2.73, "Ti127–F115": 2.65, "Ti127–Cl131": 2.26, "F115–Al104": 1.68}, "angles_deg": {"Ti127–Cl131–Al104": 89, "F115–Al104–Cl131": 76, "Cl131–Ti127–F115": 70, "Al104–F115–Ti127": 106}, "imaginary_wavenumber_per_cm": 56, "bonded_neighbours_Å": {"Al104": "F115 1.68, F119 1.71, F110 1.91, Cl126 2.07, Cl131 2.73", "F115": "Al104 1.68", "Ti127": "Cl129 2.16, Cl130 2.17, Cl128 2.17, Cl131 2.26", "Cl131": "Ti127 2.26, Al104 2.73"}, "bader_charges_e": {"Al104": 2.58, "F115": -0.89, "Ti127": 2.05, "Cl131": -0.59}, "gap_eV": {"r²SCAN+rVV10": 3.4, "HSE06-D3(BJ)": 4.63}, "dipole_e_Å": 0.27, "other_bonds_since_the_reactants": "Al104–F110 formed, and O73–Al104, O74–Al104, O79–Al104, Al95–Cl126 and Al96–F115 parted"}, {"state": "intermediate 1", "is": "a minimum", "energy_eV": 1.75, "lengths_Å": {"Cl131–Al104": 2.4, "Ti127–F115": 2.17, "Ti127–Cl131": 2.37, "F115–Al104": 1.73}, "other_bonds_since_the_reactants": "Al104–F110 formed, and O73–Al104, O74–Al104, O79–Al104, Al95–Cl126 and Al96–F115 parted"}, {"state": "intermediate 2", "is": "a minimum", "energy_eV": 1.62, "lengths_Å": {"Cl131–Al104": 2.19, "Ti127–F115": 2.09, "Ti127–Cl131": 2.56, "F115–Al104": 1.75}, "other_bonds_since_the_reactants": "O73–Al104, O74–Al104, O79–Al104, Al95–Cl126 and Al96–F115 parted"}, {"state": "saddle 2", "is": "a saddle", "energy_eV": 1.75, "lengths_Å": {"Cl131–Al104": 2.11, "Ti127–F115": 1.92, "Ti127–Cl131": 3.32, "F115–Al104": 1.82}, "angles_deg": {"Ti127–Cl131–Al104": 71, "F115–Al104–Cl131": 94, "Cl131–Ti127–F115": 60, "Al104–F115–Ti127": 125}, "imaginary_wavenumber_per_cm": 40, "bonded_neighbours_Å": {"Al104": "F119 1.70, F115 1.82, Cl126 2.07, Cl131 2.11", "F115": "Al104 1.82, Ti127 1.92", "Ti127": "F115 1.92, Cl130 2.14, Cl129 2.15, Cl128 2.15", "Cl131": "Al104 2.11"}, "bader_charges_e": {"Al104": 2.54, "F115": -0.8, "Ti127": 2.1, "Cl131": -0.8}, "gap_eV": {"r²SCAN+rVV10": 2.21, "HSE06-D3(BJ)": 3.58}, "dipole_e_Å": 0.85, "other_bonds_since_the_reactants": "O73–Al104, O74–Al104, O79–Al104, Al95–Cl126 and Al96–F115 parted"}, {"state": "the path's end", "is": "a minimum", "energy_eV": 1.62, "lengths_Å": {"Cl131–Al104": 2.08, "Ti127–F115": 2.0, "Ti127–Cl131": 4.6, "F115–Al104": 1.8}, "bonded_neighbours_Å": {"Al104": "F119 1.71, F115 1.80, Cl126 2.08, Cl131 2.08", "F115": "Al104 1.80, Ti127 2.00", "Ti127": "F115 2.00, F118 2.22, Cl129 2.14, Cl130 2.16, Cl128 2.17", "Cl131": "Al104 2.08"}, "bader_charges_e": {"Al104": 2.54, "F115": -0.84, "Ti127": 2.12, "Cl131": -0.8}, "gap_eV": {"r²SCAN+rVV10": 2.59, "HSE06-D3(BJ)": 3.92}, "dipole_e_Å": 0.41, "other_bonds_since_the_reactants": "F118–Ti127 formed, and O73–Al104, O74–Al104, O79–Al104, Al95–Cl126 and Al96–F115 parted"}, {"state": "the surface after the step", "is": "a minimum", "lengths_Å": {"Cl131–Al104": 2.08}, "bonded_neighbours_Å": {"Al104": "F119 1.74, F113 1.82, Cl126 2.06, Cl131 2.08", "Cl131": "Al104 2.08"}, "bader_charges_e": {"Al104": 2.54, "Cl131": -0.8}, "gap_eV": {"r²SCAN+rVV10": 6.74, "HSE06-D3(BJ)": 7.6}, "band_edges_from_the_vacuum_eV": {"r²SCAN+rVV10": {"highest_filled": -8.61, "lowest_empty": -1.87}, "HSE06-D3(BJ)": {"highest_filled": -9.33, "lowest_empty": -1.73}}, "dipole_e_Å": 0.14, "other_bonds_since_the_reactants": "Al104–F113 formed, and O73–Al104, O74–Al104, O79–Al104, Al92–F113 and Al95–Cl126 parted"}, {"state": "the leaving gas", "is": "a molecule of TiCl₃F", "lengths_Å": {"Ti127–F115": 1.74}, "bonded_neighbours_Å": {"F115": "Ti127 1.74", "Ti127": "F115 1.74, Cl128 2.18, Cl129 2.18, Cl130 2.18"}, "bader_charges_e": {"F115": -0.59, "Ti127": 2.13}, "homo_lumo_gap_eV": {"r²SCAN+rVV10": 4.17, "HSE06-D3(BJ)": 5.21}}]}, "structures": {"about": "Positions in Å of the reacting groups and the atoms that hold them, with the vacuum along +z. The minima and saddles are r²SCAN+rVV10's. The slab is periodic in its plane, so two bonded atoms may be printed a cell apart.", "the path's start": "Al95 2.63 0.42 10.96; Al104 1.03 1.22 13.25; F110 2.41 2.07 12.45; F115 1.55 -0.20 12.44; F118 3.93 -0.05 12.24; F119 -0.38 1.67 12.44; Cl126 1.22 1.56 15.27; Ti127 -0.14 -2.28 15.42; Cl128 2.00 -2.36 15.09; Cl129 -0.99 -4.25 15.20; Cl130 -0.51 -1.59 17.44; Cl131 -1.10 -0.85 14.03", "saddle 1": "Al95 2.69 0.50 10.89; Al104 0.96 1.52 13.54; F110 2.39 1.94 12.34; F115 1.47 -0.09 13.57; F118 3.76 -0.09 12.25; F119 -0.33 1.62 12.42; Cl126 1.30 2.98 14.97; Ti127 0.83 -1.01 15.97; Cl128 2.73 -0.05 16.39; Cl129 1.13 -2.96 15.09; Cl130 0.05 -1.46 17.94; Cl131 -0.84 0.28 15.16", "saddle 2": "Al95 2.68 0.57 10.95; Al104 -0.28 0.96 14.04; F110 2.53 1.92 12.26; F115 1.39 0.22 14.10; F118 3.70 -0.16 12.32; F119 -0.41 1.43 12.42; Cl126 -0.31 2.53 15.38; Ti127 1.94 -1.12 15.35; Cl128 1.24 -0.50 17.28; Cl129 4.08 -0.92 15.39; Cl130 1.54 -3.21 15.10; Cl131 -1.25 -0.86 14.46", "the path's end": "Al95 2.65 0.59 10.92; Al104 -0.10 0.70 13.87; F110 2.56 1.88 12.25; F115 1.50 -0.04 13.51; F118 3.78 -0.21 12.49; F119 -0.40 1.47 12.37; Cl126 0.14 2.17 15.32; Ti127 3.16 -0.22 14.62; Cl128 1.91 -0.81 16.29; Cl129 3.91 1.71 15.15; Cl130 4.80 -1.59 14.97; Cl131 -1.35 -0.95 14.11"}, "notes_on_the_results": {"doubts": ["The path's start lies 1.52 eV above the adsorbed complex. No path up to it was converged, so a higher saddle may lie there.", "By the surface after the step, Al104 has lost 3 further bonds and risen 2.2 Å. So this path also pulls that atom from its site, and says little about the step at a more open one.", "At the path's start F115 has already moved 2.9 Å, and bonded to a new metal atom. That move's saddle wasn't sought, and may be the higher one.", "This path leaves the surface 1.20 eV above its lowest form, so its reaction energy, and any rise to its products, overstate what the exchange has to cost."]}, "run_times": ["search for low forms with the learned potential PET-MAD and D3(BJ), 2 runs (126 atoms): 1,350 to 1,419 s each on 16 vCPUs (AMD EPYC).", "r²SCAN+rVV10 relaxation, with the learned potential PET-MAD choosing the steps, 9 runs (126 to 131 atoms): 31 to 193 s each on 16 vCPUs (AMD EPYC, Intel Xeon).", "r²SCAN+rVV10 single point, with a search for lower electronic states, 15 runs (126 to 131 atoms): 42 to 244 s each on 16 vCPUs (AMD EPYC, AMD EPYC 9755, Intel Xeon, Intel Xeon Platinum 8488C).", "search for a molecule's low forms with the learned potential OrbMol-v2, 2 runs (5 atoms): 14 to 16 s each on 8 vCPUs (AMD EPYC).", "search for the step's paths with the learned potential PET-MAD and D3(BJ) (131 atoms): 10,419 s on 16 vCPUs (AMD EPYC).", "r²SCAN+rVV10 relaxation of a molecule in the DFT code, with the learned potential PET-MAD choosing the steps, 3 runs (5 atoms): 20 to 77 s each on 8 vCPUs (AMD EPYC, Intel Xeon).", "r²SCAN+rVV10 single point of a molecule in the DFT code, with a search for lower electronic states, 5 runs (5 atoms): 30 to 44 s each on 8 vCPUs (AMD EPYC).", "r²SCAN+rVV10 search for saddles and their ends in the DFT code, with the learned potential PET-MAD choosing the steps (131 atoms): 1,497 s on 16 vCPUs (AMD EPYC).", "rev-vdW-DF2 single point of a molecule in the DFT code, with a search for lower electronic states, 4 runs (5 atoms): 15 to 27 s each on 8 vCPUs (AMD EPYC).", "RPBE single point of a molecule in the DFT code, with a search for lower electronic states, 4 runs (5 atoms): 8 to 14 s each on 8 vCPUs (AMD EPYC).", "HSE06-D3(BJ) single point of a molecule in the DFT code, with a search for lower electronic states, 2 runs (5 atoms): 21 to 23 s each on 8 vCPUs (AMD EPYC).", "ωB97M-V single point of a molecule in the DFT code, with a search for lower electronic states, 2 runs (5 atoms): 53 to 58 s each on 8 vCPUs (AMD EPYC).", "rev-vdW-DF2 single point, with a search for lower electronic states, 4 runs (126 atoms): 33 to 66 s each on 16 vCPUs (AMD EPYC).", "RPBE single point, with a search for lower electronic states, 4 runs (126 atoms): 21 to 49 s each on 16 vCPUs (AMD EPYC).", "HSE06-D3(BJ) single point, with a search for lower electronic states (126 atoms): 13 s on one H100.", "ωB97M-V single point, with a search for lower electronic states (126 atoms): 23 s on one H100.", "rev-vdW-DF2 single points on 5 structures in the DFT code, with a search for lower electronic states (131 atoms): 277 s on 16 vCPUs (AMD EPYC).", "RPBE single points on 5 structures in the DFT code, with a search for lower electronic states (131 atoms): 148 s on 16 vCPUs (AMD EPYC).", "HSE06-D3(BJ) single points on 5 structures in the DFT code, with a search for lower electronic states (131 atoms): 84 s on one H100.", "ωB97M-V single points on 5 structures in the DFT code, with a search for lower electronic states (131 atoms): 119 s on one H100.", "r²SCAN+rVV10 force constants by finite differences in the DFT code, 6 runs (126 to 131 atoms): 480 to 1,378 s each on 16 vCPUs (AMD EPYC, Intel Xeon).", "r²SCAN+rVV10 force constants by finite differences in the DFT code, 2 runs (5 atoms): 84 to 97 s each on 8 vCPUs (AMD EPYC).", "search for bound states with the learned potential PET-MAD and D3(BJ) (131 atoms): 243 s on 16 vCPUs (Intel Xeon).", "HSE06-D3(BJ) single point, with a search for lower electronic states, 3 runs (126 atoms): 12 to 15 s each on one H200.", "ωB97M-V single point, with a search for lower electronic states, 3 runs (126 atoms): 25 to 30 s each on one H200.", "r²SCAN+rVV10 relaxation of a molecule in the DFT code, with the learned potential OrbMol-v2 choosing the steps, 2 runs (5 atoms): 15 to 17 s each on 16 vCPUs (AMD EPYC).", "HSE06-D3(BJ) single point of a molecule in the DFT code, with a search for lower electronic states (5 atoms): 10 s on one H100.", "ωB97M-V single point of a molecule in the DFT code, with a search for lower electronic states, 2 runs (5 atoms): 13 to 16 s each on one H200.", "HSE06-D3(BJ) single point of a molecule in the DFT code, with a search for lower electronic states (5 atoms): 14 s on one H200."]}